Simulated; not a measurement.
{"formula": "Cu3NbSe2S2", "space_group": "Cmm2", "property": "Seebeck coefficient against doping and temperature", "of": {"carriers": "electrons"}, "method": {"name": "Boltzmann equation at a constant relaxation time, on r²SCAN's bands with spin–orbit coupling", "program": "The DFT code and BoltzTraP2 26.3.1", "known_error": "In our only tests with gaps over 1 eV in r²SCAN, on three oxides and TiCoSb, whose gaps reach 2.2 eV, it fell short of all 14 measured coefficients, typically by a third."}, "notes": ["BoltzTraP2 interpolated the bands from 264 k-points that symmetry leaves distinct, and misses further points near the edges by about 1 meV.", "Each mass is that of one parabolic band with as many electrons and the same conductivity or Seebeck coefficient.", "The values without an axis are for grains of all orientations side by side.", "While one sign of carrier conducts, the coefficient depends on how the relaxation time changes with energy, and not on its length. The second set of values has scattering in proportion to the density of states, which in doped crystals missed measurements by more, nearly always falling short, and sometimes had the wrong sign.", "The highest power factor is sought among the dopings of 10¹⁷ to 10²¹ per cm³ that give the coefficient the carriers' own sign, and leave the Fermi level within 0.5 eV of the gap.", "Doping only moves the Fermi level in the static crystal's bands, which is crude at 10²¹ per cm³. Phonon drag and polarons are left out, and whether the crystal can be so doped or so heated isn't calculated.", "The remaining notes are on the crystal's structure and ground state.", "r²SCAN puts Cu's and Ag's filled d levels too high, so such a compound's gap is typically 0.6 to 1.1 eV too narrow, and can close."], "caution": "Some of these results are doubtful; see the notes after them.", "structure": {"cell": {"a": 7.763, "b": 8.004, "c": 5.568}, "sites": [["Cu", "2a", 0, 0, 0], ["Cu", "4c", 0.25, 0.25, 0.4815], ["Nb", "2a", 0, 0, 0.4952], ["Se", "4d", 0.2585, 0, 0.7445], ["S", "4e", 0, 0.2344, 0.2519]], "relaxed_in": "r²SCAN", "starting_structure": "a calculated one from the Materials Project"}, "values": {"net_doping_per_cm3": [1e+18, 1e+19, 1e+20, 1e+21], "seebeck_coefficient_microvolt_per_K": {"300 K": [-612, -415, -224, -76], "600 K": [-701, -503, -306, -125], "900 K": [-745, -547, -350, -158]}, "seebeck_coefficient_with_scattering_by_density_of_states_microvolt_per_K": {"300 K": [-540, -344, -169, -44], "600 K": [-643, -445, -252, -81], "900 K": [-692, -494, -298, -110]}, "seebeck_coefficient_by_axis_microvolt_per_K": {"a": {"300 K": [-606, -409, -220, -75], "600 K": [-699, -500, -305, -124], "900 K": [-744, -546, -349, -158]}, "b": {"300 K": [-609, -412, -222, -75], "600 K": [-699, -501, -305, -124], "900 K": [-743, -545, -348, -157]}, "c": {"300 K": [-622, -424, -231, -77], "600 K": [-705, -507, -310, -127], "900 K": [-748, -550, -352, -159]}}, "conductivity_over_relaxation_time_1e18_per_ohm_m_s": {"300 K": [0.023, 0.23, 2.3, 21], "600 K": [0.022, 0.22, 2.1, 19], "900 K": [0.018, 0.18, 1.8, 16]}, "conductivity_over_relaxation_time_by_axis_1e18_per_ohm_m_s": {"a": {"300 K": [0.027, 0.27, 2.6, 24], "600 K": [0.024, 0.24, 2.4, 22], "900 K": [0.02, 0.2, 2.0, 18]}, "b": {"300 K": [0.022, 0.22, 2.2, 20], "600 K": [0.02, 0.2, 2.0, 18], "900 K": [0.017, 0.17, 1.6, 15]}, "c": {"300 K": [0.021, 0.21, 2.2, 21], "600 K": [0.021, 0.21, 2.1, 19], "900 K": [0.018, 0.18, 1.8, 16]}}, "undoped_seebeck_coefficient_microvolt_per_K": {"900 K": 86}, "undoped_seebeck_coefficient_with_scattering_by_density_of_states_microvolt_per_K": {"900 K": 267}, "undoped_seebeck_coefficient_by_axis_microvolt_per_K": {"a": {"900 K": 32}, "b": {"900 K": 165}, "c": {"900 K": 66}}, "undoped_conductivity_over_relaxation_time_1e18_per_ohm_m_s": {"900 K": 0.00052}, "undoped_conductivity_over_relaxation_time_by_axis_1e18_per_ohm_m_s": {"a": {"900 K": 0.00055}, "b": {"900 K": 0.00051}, "c": {"900 K": 0.0005}}, "undoped_carriers_of_each_sign_per_cm3": {"900 K": 1.3e+16}, "fermi_level_above_the_conduction_band_bottom_eV": {"300 K": [-0.11, -0.05, 0.02, 0.14], "600 K": [-0.29, -0.17, -0.04, 0.12], "900 K": [-0.49, -0.31, -0.13, 0.08]}, "conductivity_mass_in_electron_masses": {"300 K": [1.2, 1.2, 1.2, 1.3], "600 K": [1.3, 1.3, 1.3, 1.4], "900 K": [1.5, 1.5, 1.6, 1.7]}, "seebeck_mass_in_electron_masses": {"300 K": [2.5, 2.5, 2.5, 2.6], "600 K": [2.5, 2.5, 2.5, 2.4], "900 K": [2.3, 2.3, 2.3, 2.2]}, "highest_power_factor_over_relaxation_time_1e10_W_per_m_K2_s": {"300 K": 14, "600 K": 32, "900 K": 41}, "doping_at_that_power_factor_per_cm3": {"300 K": 3e+20, "600 K": 6e+20, "900 K": 8e+20}, "seebeck_coefficient_at_that_power_factor_microvolt_per_K": {"300 K": -137, "600 K": -162, "900 K": -180}, "gap_of_these_bands_eV": 1.61}, "ground_state": {"method": "r²SCAN", "program": "dft", "energy_above_hull_meV_per_atom": 0, "magnetic_order": "none"}, "notes_on_the_results": {"notes": ["The bands have a gap of 1.61 eV, against a gap of 1.63 eV without spin–orbit coupling.", "Within 0.3 eV of their bottom, the conduction bands have minima at the zone-boundary point k = (0, 0, 0.5) (one valley) and at the zone-boundary point k = (0.5, 0.5, 0) (2 valleys, 0.02 eV higher). Here k is in the reciprocal axes of the conventional cell. Valleys with a barrier of under 15 meV between them count as one.", "The undoped values hang on the gap, and the coefficient above all on the assumption that electrons and holes have the same relaxation time. At 900 K they hold only for a perfect crystal, since a real one's defects can outnumber so few carriers. At 900 K the coefficient can be tens of μV/K off, since the sums count no state over 18 kT from the Fermi level. At 300 and 600 K the gap is too wide for the sums to give them."]}, "run_times": {"this_property": ["r²SCAN+SOC single point with band energies, 3 runs (8 atoms, 48 k-points): from 12 s (bands at 48 k-points) to 47 s (bands at 222 k-points) on 16 vCPUs (AMD EPYC), summing to 72 s.", "BoltzTraP2, band interpolation and Boltzmann transport (8 atoms, 20 bands, 264 irreducible k-points): 10 s on 4 vCPUs (AMD EPYC).", "BoltzTraP2, band interpolation and search for valleys (8 atoms, 20 bands, 264 irreducible k-points): 4 s on 4 vCPUs (AMD EPYC).", "Together these used 20 vCPU-minutes."]}}